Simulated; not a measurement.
{"formula": "Zr5Sb3As", "space_group": "P6_3/mcm", "property": "electron–phonon coupling and superconductivity", "method": {"name": "Harmonic phonons and their coupling to the electrons by linear response in PBEsol, with spin–orbit coupling, and then the isotropic Eliashberg equations, with an assumed μ* of 0.13, the conventional value (arXiv:cond-mat/9604124), which we take at the phonons' root mean square energy", "program": "dft", "known_error": "In our tests on 11 heavy superconductors it gave 0.4 to 3.4 times the measured transition temperatures, and typically 0.8 times."}, "notes": ["The mesh of phonons stands for a supercell 12 Å wide. The electrons' smearing of 0.4 eV, with which the phonons were calculated, can hide a weak charge-density wave. For the sums over the Fermi surface, the phonons and their coupling were interpolated onto a much denser mesh.", "Our own script gets the gap at 0 K, which is Δ and not 2Δ, from the isotropic transition by Mitrović's fit, the coherence length from that gap, and the penetration depth from λ and the plasma energy, as means over directions for a crystal without defects.", "It's in PBEsol since we don't run r²SCAN's linear response with spin–orbit coupling."], "caution": "Some of these results are doubtful; see the notes after them.", "values": {"electron_phonon_coupling_lambda": 0.56, "lambda_by_the_element_that_moves": {"Zr": 0.31, "Sb": 0.19, "As": 0.06}, "three_lowest_branches_share_of_lambda_percent": 10, "most_strongly_coupled_share_of_the_zone_that_gives_half_of_lambda_percent": 48, "superconducting_temperature_K": 2.0, "superconducting_temperature_at_other_mu_star_K": {"0.10": 3.2, "0.16": 1.2}, "superconducting_temperature_anisotropic_K": 2.2, "superconducting_temperature_by_mcmillans_formula_K": 2.3, "superconducting_temperature_by_allen_and_dynes_formula_K": 2.3, "superconducting_gap_meV": 0.31, "gap_spread_percent": 43, "london_penetration_depth_nm": 81, "coherence_length_nm": 140, "sommerfeld_coefficient_with_phonon_enhancement_mJ_per_K2_per_mol_of_formula_units": 22, "states_of_both_spins_at_fermi_level_per_eV_per_atom": 0.65, "plasma_energy_eV": 3.0, "root_mean_square_fermi_speed_1e6_m_per_s": 0.33, "coupling_weighted_logarithmic_mean_phonon_energy_meV": 16, "coupling_weighted_root_mean_square_phonon_energy_meV": 18, "lambda_times_mean_square_phonon_energy_meV2": 180, "phonon_energy_below_which_half_of_lambda_lies_meV": 16, "highest_phonon_energy_meV": 34}, "structure": {"cell": {"a": 8.629, "c": 5.95}, "sites": [["Zr", "4d", "1/3", "2/3", 0], ["Zr", "6g", 0.2625, 0, 0.25], ["Sb", "6g", 0.6043, 0, 0.25], ["As", "2b", 0, 0, 0]], "relaxed_in": "r²SCAN", "starting_structure": "a calculated one from the Materials Project"}, "ground_state": {"method": "r²SCAN", "program": "dft", "energy_above_hull_meV_per_atom": 23, "magnetic_order": "none"}, "notes_on_the_results": {"notes": ["The values aren't for the structure given, but for the one to which it relaxes again in PBEsol without spin–orbit coupling, where its volume is 3.2% smaller.", "The anisotropic transition temperature is from equations that let the gap vary over the Fermi surface, and follow the density of states away from the Fermi level. At a quarter of that temperature, the middle 90% of the states at the Fermi level have gaps of 0.27 to 0.41 meV, a spread of 43% of their mean.", "With an eighth of the points on the mesh for the Fermi surface, λ comes out within 1%, and the transition within 0.1 K. The density of states on the mesh for the Fermi surface is 4% above the converged one, so λ is probably about as much too high. The figure that is given for the states at the Fermi level is the converged one, and not the mesh's. The phonons' own mesh wasn't refined."]}, "run_times": {"this_property": ["PBEsol single point, 2 runs (18 atoms): 11 s (36 k-points) and 23 s (324 k-points) on 4 vCPUs (AMD EPYC).", "PBEsol relaxation (18 atoms, 175 k-points, 6 steps): 14 s on 16 vCPUs (AMD EPYC).", "PBEsol+SOC DFPT electron–phonon coupling with its ground state, Boltzmann resistivity and Eliashberg equations (18 atoms, 6×6×6 k-mesh, 2×2×2 q-mesh, 14×14×14 fine k- and q-mesh): 1.8 h on 60 vCPUs (Intel Xeon).", "Together these used 106 vCPU-hours."]}}